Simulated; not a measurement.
{"formula": "NaLi2In6", "space_group": "Immm", "property": "optical response and colour of a metal", "method": {"name": "r²SCAN", "program": "dft", "known_error": "In our tests on 21 metals, its reflectance near 633 nm missed the measured one by 4 percentage points in the median, but by 19 to 28 in copper, TiN and AuAl₂, and in an earlier test by 38 in VN."}, "notes": ["The spectrum is that of independent particles, without local fields or spin–orbit coupling. The free electrons' damping isn't calculated, but taken as 0.1 eV. The transitions between bands are smeared by 0.1 eV, and their lifetimes, which would smooth peaks and dips, are left out.", "A reflectance is a flat surface's at normal incidence, and the colour is that of its mirror reflection in daylight. They and ε are means over polarisations. The film is free-standing and has that mean ε, and the sunlight is AM1.5G. The sphere is far smaller than the wavelength, and a value for a range is a mean over photon energy.", "The lowest plasmon is taken as the first energy at which ε₁ rises through zero with an ε₂ under 2, or under 5 if that zero is sharp. The strongest peak of energy loss can lie far higher. Over 8 eV ε₁ often grazes zero, so the plasmon can be many eV wide, and another zero could have counted. Its energy hasn't been tested against measurement."], "values": {"unscreened_plasma_energy_of_free_electrons_eV": 4.84, "least_unscreened_plasma_energy_over_polarisations_eV": 2.78, "polarisation_of_plasmon_and_onset": "along a", "lowest_plasmon_eV": 11.15, "interband_onset_eV": null, "reflectance_percent": {"450 nm": 70, "550 nm": 67, "633 nm": 62, "650 nm": 62}, "permittivity_at_633_nm": {"ε1": 4.9, "ε2": 33}, "interband_ε2": {"0.5 eV": 48, "0.75 eV": 23, "1 eV": 16, "1.25 eV": 18, "1.5 eV": 24, "2 eV": 34, "3 eV": 15, "5 eV": 2.8}, "colour_CIELAB": {"L*": 85, "a*": -3, "b*": -3, "C*": 4}, "sunlight_absorbed_by_an_opaque_piece_percent": 34, "daylight_through_a_10_nm_film_percent": 11, "width_of_hyperbolic_range_eV": 0.21, "absorption_of_a_small_sphere_in_water_um2_per_um3": {"400 to 700 nm": 11, "700 to 1350 nm": 3.5}, "mean_interband_ε2_from_800_to_2500_nm": 22}, "structure": {"cell": {"a": 3.592, "b": 8.392, "c": 14.338}, "sites": [["Na", "2a", 0, 0, 0], ["Li", "4j", 0.5, 0, 0.3616], ["In", "4h", 0, 0.1702, 0.5], ["In", "8l", 0, 0.3261, 0.321]], "relaxed_in": "r²SCAN", "starting_structure": "a calculated one from the Alexandria database"}, "ground_state": {"method": "r²SCAN", "program": "dft", "energy_above_hull_meV_per_atom": 19, "magnetic_order": "none"}, "notes_on_the_results": {"notes": ["The free electrons' plasma energy is 4.84 eV (7.2 along a, 2.8 along b and 3.2 along c). The plasmon is given for light polarised along a, where the crystal conducts best. With the transitions between bands, the lowest plasmon lies at 11.15 eV, where that polarisation's ε₁ rises through zero and ε₂, with the free electrons' part, is 0.23.", "Up to 8 eV, the mean ε₂ of the transitions between bands has a local peak of 38 at 2.2 eV. For light polarised along a, the ε₂ of the transitions between bands is already over 1 at 0.3 eV, the lowest energy that is looked at, so no onset is given. A clear window, in which it stays under 1 just above the plasmon, is looked for only where the plasmon lies under 5 eV.", "At 633 nm, by axis, ε is −7.5 + 15i along a, 9.6 + 44i along b and 13 + 40i along c. Depending on the polarisation, it reflects 61% along a, 63% along b and 61% along c, a contrast of 2 points.", "The absorption of a small sphere of it in water has no strong, clear peak between 0.5 and 5 eV, but rises to 125 μm² per μm³ by 5 eV. The sphere's plasmon needs ε₁ near −3.5 and a small ε₂.", "From 1.24 eV to 1.45 eV the crystal is hyperbolic: ε₁ is negative for one polarisation and positive for another, and in both larger in size than ε₂. The loss matters least at 1.36 eV, where ε is −19 + 14i along a, 23 + 27i along b and 23 + 20i along c. Its lower end is set by the positive ε₁, and just beyond it ε is 17 + 17i along c. Its upper end is set by the negative ε₁, and just beyond it ε is −15 + 16i along a."]}, "run_times": {"this_property": ["r²SCAN single point with independent-particle optics (9 atoms, 288 k-points, 144-point k-mesh for the optics, 110 bands, k·p interpolation between the k-points): 69 s on 4 vCPUs (Intel Xeon)."]}}